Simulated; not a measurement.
{"formula": "BaEuCu2Te2F2", "space_group": "P4mm", "property": "orbital make-up of the electronic states", "method": {"name": "r²SCAN, with Löwdin's projections of the states", "program": "our DFT code", "known_error": "In our tests on 61 crystals, our DFT code and VASP agreed within 0.05 eV on a centre and 1 point on a share nine times in ten, but another choice of orbitals often changes a share by 10 to 60% of itself, and typically moves a centre by 0.1 eV, or by 0.3 for an early metal's d and 0.7 for a metal's p."}, "notes": ["Our DFT code projects the states on free atoms' orbitals, made orthogonal by Löwdin's method, and our own script averages over energy, so counts and shares are approximate.", "A shell's centre is the mean energy of the middle 80% of its filled states, over all its element's atoms, and its marks are the means around their 10% and 90% points. Its count includes its share of the bonds, so a formally empty shell has one too.", "What a shell has below the lowest energy that is counted, as in the 2s bands of N, O and F, is left out, so its count can be short.", "Energies are from the valence-band top, and states are counted down to −12 eV, or −17 for Ba 5p and Te 5s. A shell may have gaps between its marks, so its centre is a mean and needn't be a level. Weight in a distant band can pull a mark far out, and the centre too.", "The shares of the highest filled and the lowest empty state are means over any states that are degenerate with them. Those within 0.3 eV can differ, since a flatter band nearby can outweigh that state.", "The empty d shell of Ba is projected on for the shares, and not for the counts.", "The d shells of Ba and Eu are wide enough to take in part of the neighbours' states, so their weight in the filled states can be too high.", "These states are calculated without spin–orbit coupling, which would split Ba 5p, Eu 4f and Te 5p.", "The remaining notes are on the crystal's structure and ground state.", "r²SCAN can make the volume of a compound of divalent Eu 5% too small.", "r²SCAN puts europium's filled 4f states too high, so the real gap may be much wider than r²SCAN's.", "With spin–orbit coupling a gap in r²SCAN is usually too narrow, so it needn't be nearer the real one than the gap without.", "r²SCAN can choose the wrong magnetic order, or give one to a crystal that really has none."], "caution": "Some of these results are doubtful; see the notes after them.", "values": {"filled_shells": {"Ba 5p": {"electrons_per_atom": 5.9, "centre_eV": -14.38, "lower_mark_eV": -14.7, "upper_mark_eV": -13.1}, "Eu 5d": {"electrons_per_atom": 0.9, "centre_eV": -5.07, "lower_mark_eV": -7.3, "upper_mark_eV": -1.6}, "Eu 4f": {"electrons_per_atom": 7.0, "centre_eV": -0.06, "lower_mark_eV": -0.1, "upper_mark_eV": 0.0}, "Cu 3d": {"electrons_per_atom": 9.8, "centre_eV": -3.13, "lower_mark_eV": -4.4, "upper_mark_eV": -2.0}, "Te 5s": {"electrons_per_atom": 1.7, "centre_eV": -12.43, "lower_mark_eV": -13.1, "upper_mark_eV": -10.2}, "Te 5p": {"electrons_per_atom": 4.9, "centre_eV": -4.0, "lower_mark_eV": -5.9, "upper_mark_eV": -1.6}, "F 2p": {"electrons_per_atom": 5.6, "centre_eV": -7.03, "lower_mark_eV": -7.4, "upper_mark_eV": -6.6}}, "shares_within_0.3_eV_of_the_valence_band_top_percent": {"Eu 4f": 98, "Te 5p": 1}, "shares_within_0.3_eV_of_the_conduction_band_bottom_percent": {"Ba 5d": 31, "Eu 5d": 8, "Cu 3d": 4, "Eu 4f": 3, "Te 5p": 2, "F 2p": 1, "the rest": 51}, "shares_of_the_highest_filled_state_percent": {"Eu 4f": 97, "Te 5p": 1, "Eu 5d": 1}, "shares_of_the_lowest_empty_state_percent": {"Ba 5d": 30, "Eu 5d": 9, "Eu 4f": 5, "Cu 3d": 5, "the rest": 51}}, "structure": {"cell": {"a": 4.31, "c": 9.307}, "sites": [["Ba", "1a", 0, 0, 0], ["Eu", "1b", 0.5, 0.5, 0.3079], ["Cu", "2c", 0.5, 0, 0.6419], ["Te", "1a", 0, 0, 0.4751], ["Te", "1b", 0.5, 0.5, 0.8103], ["F", "2c", 0.5, 0, 0.1651]], "relaxed_in": "r²SCAN", "starting_structure": "a calculated one from the Open Quantum Materials Database"}, "ground_state": {"method": "r²SCAN", "program": "our DFT code", "energy_above_hull_meV_per_atom": 42, "magnetic_order": "antiferromagnetic", "kind_of_order_is_decided_in_this_method": false}, "notes_on_the_results": {"notes": ["The highest energy at which Ba 5p holds most of the states is −14.14 eV, and the next band begins 0.95 eV above that.", "The rest of the states lies in shells that aren't named, such as most elements' outer s, or in no orbital, as between the atoms. At the conduction-band bottom it is so large that the named shells are a poor description. Most metals' empty p shells aren't projected on, so their neighbours' counts and shares take in part of that weight.", "The remaining notes are on the crystal's structure and ground state.", "Going by its formulas, the lowest mixture of competing phases holds more trivalent Eu than the crystal does. r²SCAN binds that ion too weakly, and so puts the crystal too low against that mixture.", "The magnetic order is undecided, since the lowest states are too close to rank with confidence."]}, "run_times": {"this_property": ["Our DFT code, r²SCAN single point with density of states, 2 runs (16 atoms, 100 k-points, 486-point k-mesh for the density of states, spin-polarised): 2.4 to 2.6 min each on 16 vCPUs (Intel Xeon).", "Of these, the runs added for the analysis of the shells (methods run: r²SCAN) used 38 vCPU-minutes.", "Of these, the runs added for the analysis of the band edges (methods run: r²SCAN) used 42 vCPU-minutes.", "A calculation may also rest on runs that weren't added for it."]}}